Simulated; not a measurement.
{"formula": "Y2B4C", "space_group": "Immm", "property": "relaxed structure and formation energy", "method": {"name": "r²SCAN", "program": "dft", "known_error": "On alloys and other crystals with few anions or none in our tests, it missed measured formation enthalpies by 0.05 eV per atom and volumes by 1.5% on average. Its competing phases and elements may have used any of our builds. Put on one zero, their energies agreed within 0.13 meV per atom in nine of ten, but about one magnetic run in fifty ended in another state."}, "notes": ["A learned potential took the relaxation's first steps, and DFT finished it. No distortion of lower symmetry was looked for, except any that an order of spins or orbitals brings, so the crystal may be unstable against one.", "The hull is built from a list of measured and predicted phases of these elements, in the same method. Most of those were relaxed by a learned potential and then loosely by DFT, which in a few left the potential's cell as it was.", "In our tests the cohesive energies of 22 transition metals missed by 0.4 eV per atom on average, and a compound carries its elements' errors in proportion.", "The states at the Fermi level are averaged over about 0.1 eV.", "A label such as B1 counts that element's sites, in the structure's order.", "The formation energy is relative to hcp Y (ferromagnetic in r²SCAN, unlike the real metal; the moments lower that metal by about 40 meV per Y atom), α-rhombohedral B and graphite.", "Our list of phases has no other structure of this formula, so none was compared."], "structure": {"cell": {"a": 3.282, "b": 6.583, "c": 7.549}, "sites": [["Y", "4i", 0, 0, 0.2336], ["B", "4g", 0, 0.3661, 0], ["B", "4h", 0, 0.2735, 0.5], ["C", "2b", 0, 0.5, 0.5]], "relaxed_in": "r²SCAN", "before_relaxation": {"source": "a calculated one, made by putting other elements into a structure from the Materials Project or the Crystallography Open Database and relaxing it with the learned potential PET-OMat", "space_group": "Immm", "cell": {"a": 3.289, "b": 6.592, "c": 7.472}, "sites": [["Y", "4i", 0, 0, 0.2339], ["B", "4g", 0, 0.3657, 0], ["B", "4h", 0, 0.2725, 0.5], ["C", "2b", 0, 0.5, 0.5]]}}, "values": {"formation_energy_eV_per_atom": -0.647, "energy_above_hull_meV_per_atom": 0, "cohesive_energy_eV_per_atom": 6.45, "band_gap_eV": 0.0, "states_at_fermi_level_per_eV_per_atom": 0.22, "unenhanced_sommerfeld_coefficient_mJ_per_K2_per_mol_of_atoms": 0.52, "density_g_per_cm3": 4.75, "volume_Å3_per_atom": 11.65, "magnetic_order": "none", "dimensions_of_bonding": 3, "is_polar": false, "nearest_neighbours_Å": {"B–C": 1.49, "B–B": 1.76, "Y–C": 2.41}, "neighbours": {"Y": "2 C at 2.41 Å (86° apart), 12 B at 2.70 to 2.99 Å and 7 Y (2 at 3.28, 1 at 3.53 and 4 at 3.69 Å)", "B1": "3 B (1 at 1.76 and 2 at 1.88 Å) and 6 Y (4 at 2.74 and 2 at 2.99 Å)", "B2": "1 C at 1.49 Å, 2 B at 1.88 Å and 6 Y (2 at 2.70 and 4 at 2.83 Å)", "C": "2 B at 1.49 Å (180° apart) and 4 Y at 2.41 Å"}, "lowest_mixture_of_other_formulas": [{"formula": "Y4B3C4", "space_group": "P-1", "share_of_atoms": 0.393, "formation_energy_eV_per_atom": -0.607, "structure_is_by_analogy": true}, {"formula": "YB4", "space_group": "P4/mbm", "share_of_atoms": 0.357, "formation_energy_eV_per_atom": -0.66, "structure_is_from": "the Materials Project"}, {"formula": "Y2B5", "space_group": "P2_1/c", "share_of_atoms": 0.25, "formation_energy_eV_per_atom": -0.668, "structure_is_by_analogy": true}], "energy_above_that_mixture_meV_per_atom": -6}, "notes_on_the_results": {"notes": ["The relaxed crystal is itself among the listed phases, one built by analogy with a form of Tb₂B₄C.", "No moments survive from a start with parallel spins.", "Its electrons could fill whole bands, but these overlap the next by at least 1.38 eV."]}, "run_times": {"relaxation_and_ground_state": ["The learned potential PET-MAD, first guess at the structure, which DFT may not use (7 atoms): 13 s on 4 vCPUs (AMD EPYC).", "r²SCAN single point, 4 runs (7 atoms): from 6 s (432 k-points, light settings) to 16 s (1,152 k-points) on 4 vCPUs (AMD EPYC), summing to 41 s.", "r²SCAN relaxation (7 atoms, 540 k-points, 6 steps): 6 s on 16 vCPUs (AMD EPYC).", "r²SCAN single point with band energies (7 atoms, 576 k-points, bands at 450 k-points): 7 s on 16 vCPUs (AMD EPYC).", "Together these used 7.1 vCPU-minutes."]}}